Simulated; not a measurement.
{"formula": "Zn2NiV3O8", "space_group": "C2", "property": "orbital make-up of the electronic states", "method": {"name": "r²SCAN+U (U = 2.4 eV on Ni and 1 eV on V), with Löwdin's projections of the states", "program": "our DFT code", "known_error": "In our tests on eleven compounds of Cr to Ni, VASP's U, which acts on other orbitals than our DFT code's, gave the d states 1 to 9 points more of the valence edge, in one made the lowest empty state another band's, and moved the d states' centre up by up to 0.4 eV and the anion's p down by up to 0.6 in the five where those were compared, while another choice of orbitals often changes a share by 10 to 60% of itself."}, "notes": ["Our DFT code projects the states on free atoms' orbitals, made orthogonal by Löwdin's method, and our own script averages over energy, so counts and shares are approximate.", "A shell's centre is the mean energy of the middle 80% of its filled states, over all its element's atoms, and its marks are the means around their 10% and 90% points. Its count includes its share of the bonds, so a formally empty shell has one too.", "What a shell has below the lowest energy that is counted, as in the 2s bands of N, O and F, is left out, so its count can be short.", "In our tests against measurement (in arXiv:1505.05245 and arXiv:2007.11150), r²SCAN put the d states of Zn and Cd 1.6 to 3.2 eV too high.", "Energies are from the valence-band top, and states are counted down to −12 eV, or −17 for Zn 3d. A shell may have gaps between its marks, so its centre is a mean and needn't be a level. Weight in a distant band can pull a mark far out, and the centre too.", "The U lowers the filled states of the shell that it acts on and raises the empty ones, so these figures depend on its size.", "The shares of the highest filled and the lowest empty state are means over any states that are degenerate with them. Those within 0.3 eV can differ, since a flatter band nearby can outweigh that state.", "The rest of the states lies in shells that aren't named, such as most elements' outer s, or in no orbital, as between the atoms. Most metals' empty p shells aren't projected on, so their neighbours' counts and shares take in part of that weight.", "The remaining notes are on the crystal's structure and ground state.", "The crystal's structure is within 0.1 Å of space group C2/m.", "In our tests on oxides, the gap in r²SCAN with a U missed measured ones by 0.5 eV on average, and was about as often too wide as too narrow.", "r²SCAN+U can choose the wrong magnetic order, or give one to a crystal that really has none.", "With a U, an order of the d orbitals can distort a crystal far more than it really does."], "caution": "The crystal's structure or ground state is in some doubt; see the notes after the results.", "structure": {"cell": {"a": 10.137, "b": 5.954, "c": 5.983, "beta": 125.74}, "sites": [["Zn", "4c", 0.1253, 0, 0.8684], ["Ni", "2a", 0, 0.504, 0], ["V", "2b", 0, 0.4984, 0.5], ["V", "4c", 0.2485, 0.2563, 0.5005], ["O", "4c", 0.0071, 0.2751, 0.2668], ["O", "4c", 0.0109, 0.7312, 0.2722], ["O", "4c", 0.2349, 0.5071, 0.7251], ["O", "4c", 0.2482, 0.5055, 0.2801]], "relaxed_in": "r²SCAN+U (U = 2.4 eV on Ni and 1 eV on V)", "starting_structure": "a guess, made by putting other elements into another crystal's structure, and relaxing or resizing it with learned potentials"}, "values": {"filled_shells": {"Zn 3d": {"electrons_per_atom": 9.9, "centre_eV": -5.9, "lower_mark_eV": -6.9, "upper_mark_eV": -3.6}, "Ni 3d": {"electrons_per_atom": 8.2, "centre_eV": -3.66, "lower_mark_eV": -6.4, "upper_mark_eV": -1.9}, "V 3d": {"electrons_per_atom": 3.0, "centre_eV": -2.93, "lower_mark_eV": -6.6, "upper_mark_eV": -0.3}, "O 2p": {"electrons_per_atom": 5.1, "centre_eV": -4.52, "lower_mark_eV": -6.9, "upper_mark_eV": -2.3}}, "shares_within_0.3_eV_of_the_valence_band_top_percent": {"V 3d": 74, "O 2p": 22, "Zn 3d": 1, "Ni 3d": 1, "the rest": 2}, "shares_within_0.3_eV_of_the_conduction_band_bottom_percent": {"V 3d": 81, "O 2p": 15, "Ni 3d": 1, "the rest": 3}, "shares_of_the_highest_filled_state_percent": {"V 3d": 69, "O 2p": 28, "Zn 3d": 1, "the rest": 1}, "shares_of_the_lowest_empty_state_percent": {"V 3d": 81, "O 2p": 16, "the rest": 3}}, "ground_state": {"method": "r²SCAN+U", "program": "our DFT code", "energy_above_hull_meV_per_atom": 0, "magnetic_order": "antiferromagnetic"}, "notes_on_the_results": {"notes": ["The remaining notes are on the crystal's structure and ground state.", "The crystal's relaxation began in space group R-3m with 14 atoms in the primitive cell, and didn't keep that symmetry.", "The electrons with a U may settle in several states, and this is the lowest that a search found in this cell."]}, "run_times": {"this_property": ["Our DFT code, r²SCAN+U single point with density of states (28 atoms, 100 k-points, 700-point k-mesh for the density of states, spin-polarised): 5.7 min on 16 vCPUs (AMD EPYC)."]}}